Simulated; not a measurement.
{"formula": "InGa9Sn2", "space_group": "P4/mmm", "property": "relaxed structure and formation energy", "method": {"name": "r²SCAN", "program": "dft", "known_error": "On alloys and other crystals with few anions or none in our tests, it missed measured formation enthalpies by 0.05 eV per atom and volumes by 1.5% on average. Its competing phases and elements may have used any of our builds. Put on one zero, their energies agreed within 0.13 meV per atom in nine of ten, but about one magnetic run in fifty ended in another state."}, "notes": ["The values with spin–orbit coupling rest on a further run, with no atom moved. All the others leave it out.", "The hull is built from a list of measured and predicted phases of these elements, in the same method. Most of those were relaxed by a learned potential and then loosely by DFT, which in a few left the potential's cell as it was.", "The states at the Fermi level are averaged over about 0.1 eV.", "A label such as Ga1 counts that element's sites, in the structure's order.", "The formation energy is relative to tetragonal In, α-Ga and grey Sn.", "Our list of phases has no other structure of this formula, so none was compared.", "r²SCAN puts grey tin, the reference for Sn, about 0.1 eV per atom too far below white tin, the metal (against the real difference in Mehl et al., arXiv:2010.07168). So a metal's formation energy can be about 0.1 eV too high for each Sn atom, as our fit to measured intermetallics also finds, with a wide scatter. That changes its energy above the hull only where elemental Sn is a competing phase."], "caution": "Some of these results are doubtful; see the notes after them.", "structure": {"cell": {"a": 3.954, "c": 15.77}, "sites": [["In", "1a", 0, 0, 0], ["Ga", "1c", 0.5, 0.5, 0], ["Ga", "2e", 0, 0.5, 0.5], ["Ga", "2h", 0.5, 0.5, 0.2849], ["Ga", "4i", 0, 0.5, 0.155], ["Sn", "2g", 0, 0, 0.3541]], "relaxed_in": "r²SCAN", "before_relaxation": {"source": "a calculated one from the Alexandria database", "space_group": "P4/mmm", "cell": {"a": 4.179, "c": 14.559}, "sites": [["In", "1a", 0, 0, 0], ["Ga", "1c", 0.5, 0.5, 0], ["Ga", "2e", 0, 0.5, 0.5], ["Ga", "2h", 0.5, 0.5, 0.3213], ["Ga", "4i", 0, 0.5, 0.1624], ["Sn", "2g", 0, 0, 0.3352]]}}, "values": {"formation_energy_eV_per_atom": 0.158, "energy_above_hull_meV_per_atom": 158, "cohesive_energy_eV_per_atom": 2.71, "band_gap_eV": 0.0, "states_at_fermi_level_per_eV_per_atom": 0.36, "unenhanced_sommerfeld_coefficient_mJ_per_K2_per_mol_of_atoms": 0.85, "density_g_per_cm3": 6.6, "volume_Å3_per_atom": 20.55, "magnetic_order": "none", "formation_energy_with_spin_orbit_eV_per_atom": 0.16, "band_gap_with_spin_orbit_eV": 0.0, "states_at_fermi_level_with_spin_orbit_per_eV_per_atom": 0.36, "dimensions_of_bonding": 3, "is_polar": false, "nearest_neighbours_Å": {"Ga–Ga": 2.8, "In–Ga": 2.8, "Ga–Sn": 3.0}, "neighbours": {"In": "12 Ga (4 at 2.80 and 8 at 3.14 Å) [distorted cuboctahedron]", "Ga1": "4 In at 2.80 Å and 8 Ga at 3.14 Å [distorted cuboctahedron]", "Ga2": "4 Ga at 2.80 Å and 4 Sn at 3.03 Å", "Ga3": "4 Ga at 2.85 Å and 4 Sn at 3.00 Å", "Ga4": "8 Ga (4 at 2.80, 2 at 2.85 and 2 at 3.14 Å) and 2 In at 3.14 Å", "Sn": "8 Ga (4 at 3.00 and 4 at 3.03 Å)"}, "shortest_distances_of_other_pairs_Å": {"In–In": 3.95, "Sn–Sn": 3.95}, "lowest_mixture_of_other_formulas": [{"formula": "Ga", "share_of_atoms": 0.75}, {"formula": "Sn", "share_of_atoms": 0.167}, {"formula": "In", "share_of_atoms": 0.083}], "energy_above_that_mixture_meV_per_atom": 158}, "notes_on_the_results": {"notes": ["DFT reaches this structure both by itself and after a learned potential has taken the relaxation's first steps. No distortion of lower symmetry was looked for, except any that an order of spins or orbitals brings, so the crystal may be unstable against one.", "The crystal's relaxation moved far from the starting structure.", "No moments survive from a start with parallel spins."]}, "run_times": {"relaxation_and_ground_state": ["The learned potential PET-MAD, first guess at the structure, which DFT may not use (12 atoms): 17 s on 4 vCPUs (Intel Xeon).", "r²SCAN single point, 4 runs (12 atoms): from 8 s (32 k-points, spin-polarised) to 23 s (243 k-points, spin-polarised, light settings) on 4 vCPUs, summing to 58 s.", "r²SCAN relaxation, 2 runs (12 atoms): 10 s (196 k-points, 6 steps) and 14 s (392 k-points, 5 steps) on 16 vCPUs (AMD EPYC).", "r²SCAN relaxation, 2 runs (12 atoms, 64 k-points): 16 s (5 steps) and 25 s (9 steps) on 4 vCPUs (Intel Xeon).", "r²SCAN single point with band energies (12 atoms, 196 k-points, bands at 111 k-points): 20 s on 16 vCPUs (Intel Xeon).", "r²SCAN single point with density of states (12 atoms, 98 k-points, 784-point k-mesh for the density of states): 10 s on 16 vCPUs (AMD EPYC).", "r²SCAN+SOC single point with density of states (12 atoms, 98 k-points, 784-point k-mesh for the density of states): 24 s on 16 vCPUs (AMD EPYC).", "Together these used 29 vCPU-minutes."]}}